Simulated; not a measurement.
{"formula": "Cu5Sn4", "space_group": "C2", "property": "electric field gradients and quadrupole couplings", "method": {"name": "r²SCAN", "program": "dft", "known_error": "In our tests on 74 crystals, 83 quadrupole couplings of various elements lay typically 10% from the measured ones, and within 25% four times in five, though small ones can be far off."}, "notes": ["The gradients are for atoms at rest. Vzz is the tensor's principal value of largest size. A coupling is the size of eQVzz/h, for the isotope's tabulated quadrupole moment Q (Stone, IAEA, INDC(NDS)-0833, 2021). A site's number counts its element's sites in the structure's order.", "Spin–orbit coupling is left out, which can move the gradients at and beside Sn. In our tests it moved some heavy elements' by next to nothing, and Bi's in Bi₂Se₃ by over half.", "The remaining notes are on the crystal's structure and ground state.", "r²SCAN puts grey tin, the reference for Sn, about 0.1 eV per atom too far below white tin, the metal (against the real difference in Mehl et al., arXiv:2010.07168). So a metal's formation energy can be about 0.1 eV too high for each Sn atom, as our fit to measured intermetallics also finds, with a wide scatter. That changes its energy above the hull only where elemental Sn is a competing phase."], "caution": "Some of these results are doubtful; see the notes after them.", "structure": {"cell": {"a": 12.688, "b": 7.319, "c": 10.162, "beta": 90.55}, "sites": [["Cu", "2a", 0, 0, 0], ["Cu", "4c", 0.0071, 0.3189, 0.8745], ["Cu", "4c", 0.0077, 0.3351, 0.6235], ["Cu", "4c", 0.1606, 0.861, 0.8746], ["Cu", "4c", 0.166, 0.8403, 0.1258], ["Cu", "4c", 0.1678, 0.8549, 0.6236], ["Cu", "4c", 0.1701, 0.1771, 0.7486], ["Cu", "4c", 0.1737, 0.8336, 0.3767], ["Sn", "2a", 0, 0.6439, 0], ["Sn", "2b", 0, 0.6706, 0.5], ["Sn", "4c", 0.0092, 0.9921, 0.2686], ["Sn", "4c", 0.1512, 0.4986, 0.2491], ["Sn", "4c", 0.1643, 0.5339, 0.7513], ["Sn", "4c", 0.1684, 0.1766, 0.4802], ["Sn", "4c", 0.1787, 0.1854, 0.0184]], "relaxed_in": "r²SCAN", "starting_structure": "a calculated one from the Materials Project"}, "values": {"sites": {"Cu1": {"Vzz_1e21_V_per_m2": 0.88, "asymmetry": 0.06, "Vzz_axis": "along c (towards a neighbouring Sn)", "isotope": "63Cu", "quadrupole_coupling_size_MHz": 4.66, "highest_NQR_line_MHz": 2.33}, "Cu2": {"Vzz_1e21_V_per_m2": -2.54, "asymmetry": 0.37, "Vzz_axis": "towards a neighbouring Cu", "isotope": "63Cu", "quadrupole_coupling_size_MHz": 13.5, "highest_NQR_line_MHz": 6.91}, "Cu3": {"Vzz_1e21_V_per_m2": -2.72, "asymmetry": 0.27, "Vzz_axis": "towards a neighbouring Cu", "isotope": "63Cu", "quadrupole_coupling_size_MHz": 14.4, "highest_NQR_line_MHz": 7.31}, "Cu4": {"Vzz_1e21_V_per_m2": -2.56, "asymmetry": 0.37, "Vzz_axis": "towards a neighbouring Cu", "isotope": "63Cu", "quadrupole_coupling_size_MHz": 13.6, "highest_NQR_line_MHz": 6.97}, "Cu5": {"Vzz_1e21_V_per_m2": -2.45, "asymmetry": 0.58, "Vzz_axis": "towards a neighbouring Cu", "isotope": "63Cu", "quadrupole_coupling_size_MHz": 13.0, "highest_NQR_line_MHz": 6.87}, "Cu6": {"Vzz_1e21_V_per_m2": -2.84, "asymmetry": 0.26, "Vzz_axis": "towards a neighbouring Cu", "isotope": "63Cu", "quadrupole_coupling_size_MHz": 15.1, "highest_NQR_line_MHz": 7.64}, "Cu7": {"Vzz_1e21_V_per_m2": 0.83, "asymmetry": 0.18, "Vzz_axis": "towards a neighbouring Sn", "isotope": "63Cu", "quadrupole_coupling_size_MHz": 4.44, "highest_NQR_line_MHz": 2.23}, "Cu8": {"Vzz_1e21_V_per_m2": -2.8, "asymmetry": 0.44, "Vzz_axis": "towards a neighbouring Cu", "isotope": "63Cu", "quadrupole_coupling_size_MHz": 14.9, "highest_NQR_line_MHz": 7.68}, "Sn1": {"Vzz_1e21_V_per_m2": -12.4, "asymmetry": 0.31}, "Sn2": {"Vzz_1e21_V_per_m2": 7.58, "asymmetry": 0.28}, "Sn3": {"Vzz_1e21_V_per_m2": -10.5, "asymmetry": 0.03}, "Sn4": {"Vzz_1e21_V_per_m2": -13.1, "asymmetry": 0.41}, "Sn5": {"Vzz_1e21_V_per_m2": -13.2, "asymmetry": 0.41}, "Sn6": {"Vzz_1e21_V_per_m2": 3.81, "asymmetry": 0.59}, "Sn7": {"Vzz_1e21_V_per_m2": -9.88, "asymmetry": 0.23}}}, "ground_state": {"method": "r²SCAN", "program": "dft", "energy_above_hull_meV_per_atom": 27, "magnetic_order": "none"}, "notes_on_the_results": {"notes": ["At Cu1, a coarser mesh of k-points changes the gradient by 23%.", "At Cu2, a coarser mesh of k-points changes the gradient by 10%.", "At Cu3, a coarser mesh of k-points changes the gradient by 8%.", "At Cu4, a coarser mesh of k-points changes the gradient by 8%.", "At Cu5, a coarser mesh of k-points changes the gradient by 7%.", "At Cu6, a coarser mesh of k-points changes the gradient by 7%.", "At Cu7, a coarser mesh of k-points changes the gradient by 19%.", "At Cu8, a coarser mesh of k-points changes the gradient by 6%.", "By Löwdin's projections, Cu3's d orbitals hold 9.74 electrons, and dxy + dx²−y² − (dxz + dyz)/2 − dz² is −0.01, with z along the axis of Vzz; Cu6's d orbitals hold 9.73 electrons, and dxy + dx²−y² − (dxz + dyz)/2 − dz² is −0.01, with z along the axis of Vzz; Cu8's d orbitals hold 9.74 electrons, and dxy + dx²−y² − (dxz + dyz)/2 − dz² is −0.01, with z along the axis of Vzz. These counts move charge from anions to cations, so they compare only between sites with like neighbours, and to about 0.03 electron. A positive imbalance makes Vzz more positive, but uneven p orbitals, which aren't counted, often outweigh it.", "At Sn1, Sn2, Sn3, Sn4, Sn5, Sn6 and Sn7, a coarser mesh of k-points may change the gradient by up to a quarter, or by 0.04 × 10²¹ V/m² where it is small."]}, "run_times": {"this_property": ["r²SCAN single point with electric field gradients, 2 runs (27 atoms): 65 s (120 k-points) and 1.7 min (240 k-points) on 16 vCPUs (AMD EPYC).", "r²SCAN single point (27 atoms, 200 k-points): 2.0 min on 16 vCPUs (AMD EPYC).", "Together these used 77 vCPU-minutes."]}}